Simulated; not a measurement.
{"formula": "Cs3NaAg2F9", "space_group": "P-3m1", "property": "altermagnetism and spin splitting", "method": {"name": "r²SCAN", "program": "dft", "known_error": "Its classing of a given order agreed with a second analysis for all 137 antiferromagnets in our tests, so it is as sure as the calculated order and structure."}, "notes": ["The remaining notes are on the crystal's structure and ground state.", "r²SCAN can choose the wrong magnetic order, or give one to a crystal that really has none."], "caution": "The crystal's structure or ground state is in some doubt; see the notes after the results.", "values": {"is_altermagnet": false, "largest_spin_moment_within_a_sphere_μB": 0.61}, "structure": {"cell": {"a": 6.242, "c": 7.651}, "sites": [["Cs", "1a", 0, 0, 0], ["Cs", "2d", "1/3", "2/3", 0.3447], ["Na", "1b", 0, 0, 0.5], ["Ag", "2d", "1/3", "2/3", 0.8397], ["F", "3e", 0.5, 0, 0], ["F", "6i", 0.1725, 0.8275, 0.6806]], "relaxed_in": "r²SCAN", "starting_structure": "a calculated one from the Alexandria database"}, "ground_state": {"method": "r²SCAN", "program": "dft", "energy_above_hull_meV_per_atom": 16, "magnetic_order": "antiferromagnetic"}, "notes_on_the_results": {"notes": ["In the calculated order, spins are opposed in 2/3 of the Ag–Ag pairs at 4.36 Å and in 2/3 at 6.24 Å. The real crystal's pattern can be another.", "It isn't an altermagnet, since a translation takes one spin's atoms to the other's, which makes the two spins' bands the same at every k-point. None of the orders that were searched is one.", "The remaining notes are on the crystal's structure and ground state.", "In its magnetic order, a distortion strains the crystal by up to 1.6% and shifts atoms by up to 0.06 Å, which is averaged out in the structure that is given.", "Without a U, the gap in r²SCAN of a compound with moments on an open d shell can be several times too narrow."]}}